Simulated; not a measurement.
{"formula": "GeAsP", "space_group": "C2", "property": "Raman spectrum", "method": {"name": "harmonic modes at Γ, from force constants by displacements in r²SCAN+rVV10, and Born charges and Raman tensors by perturbation theory in r²SCAN, with Placzek's formula for a powder's areas at 532 nm and 300 K, off resonance", "program": "The DFT code, with our own scripts for the modes, their symmetries and their areas", "known_error": "In our tests on 40 insulators, half of 110 measured Raman lines were met within 1.4%, and nine in ten within 7%; the line of largest area was the one that is measured strongest in 8 of 10 crystals (whose spectra we took from memory), and no efficiency was set against a measured one."}, "notes": ["Strongest means of largest area. Widths aren't calculated, and a narrow line may stand taller.", "Only a few kinds of bond are examined in naming a mode's motion, so it may also stretch others.", "Polar modes are given at their transverse frequencies, with only the Raman area that is scattered within about 15 cm⁻¹ of those. Their longitudinal and oblique waves scatter at other frequencies, and are left out of the lines, the total and the shares.", "Stability away from Γ wasn't calculated.", "The remaining notes are on the crystal's structure and ground state.", "The gap in r²SCAN+rVV10 is typically 20 to 30% too narrow, by our tests."], "caution": "Some of these results are doubtful; see the notes after them.", "structure": {"cell": {"a": 12.807, "b": 5.036, "c": 5.041, "beta": 110.36}, "sites": [["Ge", "4c", 0.2499, 0, 0.246], ["As", "4c", 0.1217, 0.6594, 0.2969], ["P", "4c", 0.1329, 0.3314, 0.9783]], "relaxed_in": "r²SCAN+rVV10", "starting_structure": "a calculated one from the Alexandria database"}, "values": {"lines_allowed_by_symmetry": 15, "strongest_line_cm-1": 216, "strongest_line_percent_of_area": 52, "strongest_line_efficiency_1e-9_per_cm_per_sr": 13000, "total_efficiency_1e-9_per_cm_per_sr": 26000, "lines": [{"frequency_cm-1": 102, "symmetry": "A", "area_percent_of_strongest": 2, "kinetic_energy_and_motion": "Ge 59%, As 32%"}, {"frequency_cm-1": 123, "symmetry": "B", "area_percent_of_strongest": 15, "kinetic_energy_and_motion": "As 54%, Ge 31%, P 15%"}, {"frequency_cm-1": 125, "symmetry": "A", "area_percent_of_strongest": 23, "kinetic_energy_and_motion": "As 42%, Ge 41%, P 17%"}, {"frequency_cm-1": 154, "symmetry": "A", "area_percent_of_strongest": 22, "kinetic_energy_and_motion": "As 77%"}, {"frequency_cm-1": 163, "symmetry": "B", "area_percent_of_strongest": "<1", "kinetic_energy_and_motion": "As 42%, Ge 30%, P 28%"}, {"frequency_cm-1": 216, "symmetry": "A", "area_percent_of_strongest": 100, "kinetic_energy_and_motion": "P 38%, As 31%, Ge 31%"}, {"frequency_cm-1": 226, "symmetry": "B", "area_percent_of_strongest": "<1", "kinetic_energy_and_motion": "As 63%, Ge 29%"}, {"frequency_cm-1": 261, "symmetry": "A", "area_percent_of_strongest": 1, "kinetic_energy_and_motion": "Ge 54%, As 45%"}, {"frequency_cm-1": 266, "symmetry": "B", "area_percent_of_strongest": 4, "kinetic_energy_and_motion": "Ge 62%, As 33%"}, {"frequency_cm-1": 281, "symmetry": "A", "area_percent_of_strongest": 8, "kinetic_energy_and_motion": "P 54%, Ge 27%, As 19%"}, {"frequency_cm-1": 313, "symmetry": "B", "area_percent_of_strongest": 1, "kinetic_energy_and_motion": "P 59%, Ge 26%, As 15%"}, {"frequency_cm-1": 346, "symmetry": "B", "area_percent_of_strongest": 1, "kinetic_energy_and_motion": "P 81%, Ge 19%; stretches Ge–P"}, {"frequency_cm-1": 358, "symmetry": "A", "area_percent_of_strongest": 10, "kinetic_energy_and_motion": "P 82%; stretches As–P and Ge–P"}, {"frequency_cm-1": 376, "symmetry": "B", "area_percent_of_strongest": 1, "kinetic_energy_and_motion": "P 69%, Ge 21%; stretches Ge–P and As–P"}, {"frequency_cm-1": 379, "symmetry": "A", "area_percent_of_strongest": 2, "kinetic_energy_and_motion": "P 72%, Ge 26%; stretches Ge–P"}], "optical_modes_by_where_symmetry_allows_them": {"Raman and infrared": "8A + 7B"}, "mean_electronic_permittivity": 8.82}, "ground_state": {"method": "r²SCAN+rVV10", "program": "dft", "energy_above_hull_meV_per_atom": 60, "magnetic_order": "none"}, "notes_on_the_results": {"notes": ["In the vibration at 216 cm⁻¹, with the largest move of an atom taken as 0.1 Å, the first-order changes of length include +0.01 to +0.02 Å for Ge–P (2.33 Å long), +0.02 Å for As–P (2.34 Å long) and +0.06 to +0.09 Å for Ge–As (2.45 Å long).", "With a least direct gap of only 1.88 eV in r²SCAN+rVV10, the Raman strengths are rough, and in our test a gap of 1.2 eV gave ZnO the wrong strongest line. They grow fast as a gap narrows, so any error in the gap shows in them, and a laser of 2.33 eV that is near the real gap, or above it, gives other strengths, by resonance."]}, "run_times": {"this_property": ["r²SCAN+rVV10 finite-difference Γ-point phonons with their ground state (6 atoms, 120 k-points): 76 s on 16 vCPUs (Intel Xeon).", "r²SCAN DFPT permittivity and Born charges with their ground state (6 atoms, 120 k-points, 540-point k-mesh for the density and further k-points of its own for the field's response): 57 s on 16 vCPUs (Intel Xeon).", "r²SCAN DFPT Raman tensors and χ⁽²⁾ with their ground state (6 atoms, 5×5×5 k-mesh, 7×7×7 k-mesh for the density and further k-points of its own for the field's response): 2.7 min on 16 vCPUs (Intel Xeon).", "Together these used 78 vCPU-minutes."]}}